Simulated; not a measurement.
{"formula": "Sr3Ca2Mg4", "space_group": "P-3m1", "property": "relaxed structure and formation energy", "method": {"name": "r²SCAN", "program": "dft", "known_error": "On alloys and other crystals with few anions or none in our tests, it missed measured formation enthalpies by 0.05 eV per atom and volumes by 1.5% on average. Its competing phases and elements may have used any of our builds. Put on one zero, their energies agreed within 0.13 meV per atom in nine of ten, but about one magnetic run in fifty ended in another state."}, "notes": ["A learned potential took the relaxation's first steps, and DFT finished it. No distortion of lower symmetry was looked for, except any that an order of spins or orbitals brings, so the crystal may be unstable against one.", "The hull is built from a list of measured and predicted phases of these elements, in the same method. Most of those were relaxed by a learned potential and then loosely by DFT, which in a few left the potential's cell as it was.", "The states at the Fermi level are averaged over about 0.1 eV.", "A label such as Sr1 counts that element's sites, in the structure's order.", "The formation energy is relative to fcc Sr (ferromagnetic in r²SCAN, unlike the real metal; the moments lower that metal by about 8 meV per Sr atom), fcc Ca and hcp Mg.", "Our list of phases has no other structure of this formula, so none was compared."], "caution": "Some of these results are doubtful; see the notes after them.", "values": {"formation_energy_eV_per_atom": -0.016, "energy_above_hull_meV_per_atom": 72, "cohesive_energy_eV_per_atom": 1.84, "band_gap_eV": 0.0, "states_at_fermi_level_per_eV_per_atom": 0.91, "unenhanced_sommerfeld_coefficient_mJ_per_K2_per_mol_of_atoms": 2.16, "density_g_per_cm3": 2.23, "volume_Å3_per_atom": 36.35, "magnetic_order": "ferromagnetic", "kind_of_order_is_decided_in_this_method": false, "net_moment_μB_per_formula_unit": 0.52, "dimensions_of_bonding": 3, "is_polar": false, "nearest_neighbours_Å": {"Ca–Mg": 3.38, "Mg–Mg": 3.42, "Sr–Mg": 3.45}, "neighbours": {"Sr1": "8 Mg (6 at 3.58 and 2 at 3.72 Å) and 6 Ca at 4.09 Å", "Sr2": "4 Mg (1 at 3.45 and 3 at 3.50 Å), 3 Sr at 3.83 Å and 4 Ca (1 at 4.04 and 3 at 4.10 Å)", "Ca": "7 Mg (1 at 3.38, 3 at 3.60 and 3 at 3.70 Å) and 7 Sr (1 at 4.04, 3 at 4.09 and 3 at 4.10 Å)", "Mg1": "1 Mg at 3.42 Å, 4 Sr (3 at 3.50 and 1 at 3.72 Å) and 3 Ca at 3.70 Å", "Mg2": "4 Ca (1 at 3.38 and 3 at 3.60 Å) and 4 Sr (1 at 3.45 and 3 at 3.58 Å)"}, "lowest_mixture_of_other_formulas": [{"formula": "CaMg2", "space_group": "P6_3/mmc", "share_of_atoms": 0.667, "formation_energy_eV_per_atom": -0.131, "structure_is_from": "the Materials Project"}, {"formula": "Sr", "share_of_atoms": 0.333}], "energy_above_that_mixture_meV_per_atom": 72}, "structure": {"cell": {"a": 5.895, "c": 10.871}, "sites": [["Sr", "1a", 0, 0, 0], ["Sr", "2d", "1/3", "2/3", 0.4188], ["Ca", "2d", "1/3", "2/3", 0.7908], ["Mg", "2c", 0, 0, 0.3426], ["Mg", "2d", "1/3", "2/3", 0.1015]], "relaxed_in": "r²SCAN", "before_relaxation": {"source": "a calculated one from the Alexandria database", "space_group": "P-3m1", "cell": {"a": 5.894, "c": 10.813}, "sites": [["Sr", "1a", 0, 0, 0], ["Sr", "2d", "1/3", "2/3", 0.4167], ["Ca", "2d", "1/3", "2/3", 0.7884], ["Mg", "2c", 0, 0, 0.344], ["Mg", "2d", "1/3", "2/3", 0.0975]]}}, "notes_on_the_results": {"notes": ["The magnetic order is undecided, since no order with opposed spins was tried. DFT often gives a metal weak moments that the real one lacks, so this one's may not be real."]}, "run_times": {"relaxation_and_ground_state": ["The learned potential PET-MAD, first guess at the structure, which DFT may not use (9 atoms): 11 s on 4 vCPUs (Intel Xeon).", "r²SCAN single point, 4 runs (9 atoms): from 11 s (144 k-points, light settings) to 20 s (144 k-points, spin-polarised, light settings) on 4 vCPUs (AMD EPYC), summing to 66 s.", "r²SCAN relaxation, 3 runs (9 atoms): from 7 s (375 k-points, 3 steps) to 24 s (196 k-points, spin-polarised, 5 steps) on 16 vCPUs (AMD EPYC), summing to 54 s.", "r²SCAN single point with band energies (9 atoms, 375 k-points, bands at 110 k-points, spin-polarised): 25 s on 16 vCPUs (AMD EPYC).", "Together these used 26 vCPU-minutes."]}}